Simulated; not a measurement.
{"formula": "Cs2NaVF6", "space_group": "C2/m", "property": "lattice thermal conductivity", "of": {"temperature_K": 600}, "method": {"name": "the phonons' Boltzmann equation with three-phonon, four-phonon and isotope scattering but none by spins, and wave-like tunnelling between branches, on forces from r²SCAN+U", "program": "The DFT code, phono3py 4.13 and FourPhonon 1.3, with our own scripts for the force constants", "known_error": "Our test against measurement left out runs that failed such a check."}, "notes": ["The crystal is taken as perfectly ordered, and any mixing of its elements on one kind of site, as in a solid solution, would usually lower the conductivity, and greatly if their masses differ widely.", "The forces are those of the ferromagnetic state that was calculated, at 0 K. Heat that the spins carry is left out, and so is their scattering of phonons. That scattering would lower the lattice's part, above all where the spins are disordered. In our test at 300 K, MnF₂, MnO and MnTe, and NiO and Fe₂O₃ with a U, came out at 0.7 to 1.4 times their measured conductivities, but Cr₂O₃ at 3.4 times.", "An element's sites are numbered in the order in which the structure lists them.", "Wavevectors q are in the reciprocal axes of the conventional cell.", "The remaining notes are on the crystal's structure and ground state.", "In our tests on five chlorides and bromides, the gap in r²SCAN with a U was up to 1.5 eV too narrow. We have tested no fluoride, whose gap may be several eV too narrow.", "r²SCAN+U can choose the wrong magnetic order, or give one to a crystal that really has none.", "With a U, an order of the d orbitals can distort a crystal far more than it really does."], "caution": "Some of these results are doubtful; see the notes after them.", "structure": {"cell": {"a": 10.87, "b": 6.248, "c": 10.774, "beta": 109.82}, "sites": [["Cs", "4i", 0.1268, 0, 0.3827], ["Cs", "4i", 0.2837, 0, 0.8468], ["Na", "4i", 0.4034, 0, 0.2103], ["V", "2a", 0, 0, 0], ["V", "2d", 0, 0.5, 0.5], ["F", "4i", 0.1848, 0, 0.1107], ["F", "4i", 0.3954, 0, 0.6167], ["F", "8j", 0.0386, 0.223, 0.891], ["F", "8j", 0.1102, 0.2852, 0.6156]], "relaxed_in": "r²SCAN+U (U = 1 eV on V)", "starting_structure": "a calculated one from the Materials Project"}, "values": {"conductivity_W_per_m_K": null}, "ground_state": {"method": "r²SCAN+U", "program": "dft", "energy_above_hull_meV_per_atom": 0, "magnetic_order": "ferromagnetic", "kind_of_order_is_decided_in_this_method": false}, "notes_on_the_results": {"notes": ["Those differ slightly, which adds to the error of any difference between the runs, and can by itself fail a check.", "The conductivity isn't settled, since the fitted force constants miss the cubic forces by 29.0%, where the limit is 25%. That is a failure of the fit, which in a magnet or a metal can come of the electrons changing their state as the atoms move.", "In displacements as large as thermal motion's at 600 K the cubic forces are 32.6% of the harmonic ones, and we trust force constants of the lattice at rest only up to 30%. Its phonons' widths are on average 12.1% of their frequencies, where we trust this perturbation theory only up to 8%. Without four-phonon scattering, whose calculated rates are unsure once they are so high, the mean width would be 8.0%. The solution itself came to 0.74 W/(m K), as a mean over directions. That and the figures below may be far off, and count as no values. In our tests, crystals that were too anharmonic mostly came out at 0.4 to 0.9 times their measured conductivities, but CuI at 4 times. The force constants were fitted to the forces in 70 randomly displaced supercells, with Born charges found by perturbation theory with PBEsol+U, on the crystal as relaxed in that, with a U of 2.4 eV on V.", "By direction, the solution came to 0.74 W/(m K) along a, 0.75 along b and 0.75 along c.", "The heat capacity is 2.33 MJ/(m³ K). In displacements as large as classical thermal motion's, the cubic forces are 33% of the harmonic ones. The strongest bonds set that figure, which says little of a loosely held atom. Over all the modes, most of which carry little heat, the phonons' widths are on average 12.1% of their frequencies, and would be 8.0% without four-phonon scattering. Four-phonon collisions make 16% of the scattering of those that carry the heat.", "Half of the heat is carried by phonons below 36 cm⁻¹, and nine tenths below 101, in a spectrum that reaches 555 and whose widest gap runs from 356 to 467. Half is carried by free paths of over 7.3 nm, in modes that hold 0.58% of the heat capacity. Half is carried by phonons that are faster than 1.9 km/s, and half by those that live longer than 3.7 ps. These medians follow whichever modes still carry the heat, so more scattering can raise them.", "By frequency, in steps of 50 cm⁻¹ from zero, the shares of the heat are 75, 15, 3, 0, 2 and 2%, with 3% above 300. By branch, counted from the lowest at each wavevector, the first 6 carry 23, 25, 28, 3, 3 and 1%, and the other 54 together 18%.", "These are the 8 modes with the largest shares of the heat on this mesh of 350 wavevectors, each with its number of equivalent wavevectors, its frequency, speed and lifetime, and their joint share: branch 3 at q = (0, 0, 1/5), ×2, 26 cm⁻¹, 3.8 km/s, 11 ps, 4.4%; branch 3 at q = (1/5, 0, 0), ×2, 25 cm⁻¹, 3.7 km/s, 11 ps, 3.9%; branch 3 at q = (0, 1/7, 0), ×2, 29 cm⁻¹, 3.6 km/s, 7.8 ps, 3.5%; branch 3 at q = (1/5, 1/7, 0), ×4, 37 cm⁻¹, 3.3 km/s, 5.0 ps, 3.0%; branch 3 at q = (1/5, 0, −1/5), ×2, 27 cm⁻¹, 3.4 km/s, 8.2 ps, 2.6%; branch 3 at q = (0, 1/7, 1/5), ×4, 37 cm⁻¹, 3.3 km/s, 4.0 ps, 2.3%; branch 3 at q = (1/5, 1/7, −1/5), ×4, 40 cm⁻¹, 3.3 km/s, 4.0 ps, 2.2%; branch 2 at q = (0, 1/7, 1/5), ×4, 22 cm⁻¹, 2.0 km/s, 8.4 ps, 1.9%. The modes nearest Γ also stand for the longer waves that the mesh misses, so their shares, and those of the lowest frequencies, depend on the mesh. The four-phonon rates are sampled at random, so the lifetime and share of a mode that is scattered mostly that way can be far off.", "It would be 12% higher without four-phonon scattering, the same with one isotope of each element, and the same by relaxation times, which treat every collision as resisting the flow. Tunnelling between modes gives 43% of it, or 0.32 W/(m K), which is left out of the shares of the heat above. Our own correction for the longest sound waves, which phono3py's mesh samples poorly, gives 9% of the conductivity. In grains of 100 nm, whose walls scatter every phonon, it is 0.70 W/(m K), or 95% as much. That includes 0.32 W/(m K) of tunnelling, which was calculated again with the walls' scattering added to the modes' widths. Of the heat in those grains, tunnelling aside, half is carried below 37 cm⁻¹ and nine tenths below 117, and the lowest three branches carry 72%. With tunnelling, the conductivity within such a grain is 0.69 W/(m K) along a, 0.70 along b and 0.70 along c. Tunnelling isn't calculated again for the mean values without four-phonon scattering and with one isotope of each element, but is held at 0.32 W/(m K).", "By the fitted force constants, the lowest optical mode at Γ is 55 cm⁻¹, moving the atoms mostly along a, with 81% of its kinetic energy on Cs (64% on Cs2 and 17% on Cs1) and 17% on F; and the lowest mode of the waves that double the cell, at q = (0, 0, 1/2), is 30 cm⁻¹, moving the atoms mostly along a, with 69% of its kinetic energy on Cs (57% on Cs1 and 12% on Cs2) and 20% on F (12% on F4). Under 40 cm⁻¹ the fit can be off by tens of cm⁻¹, and can hide a weak instability. A mode can be low because its atoms are heavy, so these shares needn't show which atom is held most loosely.", "At 600 K its phonons are strongly damped. Heat then also shifts their frequencies, which is left out, and can change the value by a third or more.", "A separate calculation of its harmonic spectrum, by frozen waves, found no imaginary mode at its own wavevectors.", "The remaining notes are on the crystal's structure and ground state.", "The crystal's structure is within 0.1 Å of space group R-3m.", "The crystal's relaxation began in space group R-3m with 20 atoms in the primitive cell, and didn't keep that symmetry.", "The magnetic order is undecided, since the lowest states are too close to rank with confidence."]}, "run_times": {"this_property": ["Drawing of randomly displaced supercells: 1 s on 4 vCPUs (AMD EPYC).", "r²SCAN+U single point, 71 runs (spin-polarised): from 53 s (60 atoms, 6 k-points) to 17 min (100 atoms, 18 k-points) on 16 vCPUs (AMD EPYC), summing to 4.1 h.", "r²SCAN+U single point (100 atoms, 3 k-points, spin-polarised): 35 min on 16 vCPUs (AMD EPYC).", "r²SCAN+U single point, 2 runs (100 atoms, spin-polarised): 27 min (4 k-points) and 47 min (6 k-points) on 32 vCPUs (AMD EPYC).", "r²SCAN+U single point, with its SCF unconverged, 2 runs (100 atoms, spin-polarised): 11 min (4 k-points) and 17 min (6 k-points) on 16 vCPUs (AMD EPYC).", "PBEsol+U single point, 4 runs (20 atoms, spin-polarised): from 11 s (18 k-points, light settings) to 21 s (30 k-points) on 4 vCPUs (AMD EPYC), summing to 64 s.", "PBEsol+U search for the lowest filling of the orbitals, 2 runs (20 atoms, 15 k-points, spin-polarised, light settings): 11 s to 4.3 min each on 4 vCPUs (AMD EPYC).", "PBEsol+U relaxation, 2 runs (20 atoms, spin-polarised): 18 s (30 k-points, 6 steps) and 18 s (108 k-points, 2 steps) on 16 vCPUs (AMD EPYC).", "PBEsol+U single point with band energies, 2 runs (20 atoms, 108 k-points, spin-polarised): 19 s (bands at 32 k-points) and 26 s (bands at 77 k-points) on 16 vCPUs (AMD EPYC).", "PBEsol+U DFPT permittivity and Born charges with their ground state (20 atoms, 64 k-points, further k-points of its own for the field's response, spin-polarised): 2.4 min on 16 vCPUs (AMD EPYC).", "phono3py and FourPhonon, phonon Boltzmann transport with three-phonon scattering and randomly sampled four-phonon processes, after a fit of force constants to given forces (20 atoms, 350 three-phonon q-points): 6.2 min on 16 vCPUs (Intel Xeon).", "Together these used 124 vCPU-hours."]}}